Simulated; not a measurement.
{"formula": "Ba5S4Br", "space_group": "Immm", "property": "relaxed structure and formation energy", "method": {"name": "r²SCAN+rVV10", "program": "dft"}, "notes": ["A learned potential took the relaxation's first steps, and DFT finished it. No distortion of lower symmetry was looked for, except any that an order of spins or orbitals brings, so the crystal may be unstable against one.", "The hull is built from a list of measured and predicted phases of these elements, in the same method. Most of those were relaxed by a learned potential and then loosely by DFT, which in a few left the potential's cell as it was.", "The states at the Fermi level are averaged over about 0.1 eV.", "A label such as Ba1 counts that element's sites, in the structure's order.", "The formation energy is relative to bcc Ba, orthorhombic S₈ and solid Br₂.", "Our list of phases has no other structure of this formula, so none was compared."], "values": {"formation_energy_eV_per_atom": -2.352, "energy_above_hull_meV_per_atom": 11, "cohesive_energy_eV_per_atom": 4.84, "band_gap_eV": 0.0, "states_at_fermi_level_per_eV_per_atom": 0.25, "unenhanced_sommerfeld_coefficient_mJ_per_K2_per_mol_of_atoms": 0.59, "density_g_per_cm3": 4.52, "volume_Å3_per_atom": 32.9, "magnetic_order": "none", "dimensions_of_bonding": 3, "is_polar": false, "nearest_neighbours_Å": {"Ba–S": 3.07, "Ba–Br": 3.2}, "neighbours": {"Ba1": "4 S at 3.17 Å and 2 Br at 3.20 Å [BaS₄Br₂ octahedron]", "Ba2": "6 S (4 at 3.20 and 2 at 3.21 Å) [BaS₆ octahedron]", "Ba3": "4 S (2 at 3.07 and 2 at 3.21 Å) and 2 Br at 3.37 Å [BaS₄Br₂ octahedron, angles 84 to 95°]", "S1": "6 Ba (2 at 3.17 and 4 at 3.21 Å)", "S2": "6 Ba (2 at 3.07 and 4 at 3.20 Å)", "Br": "6 Ba (2 at 3.20 and 4 at 3.37 Å)"}, "lowest_mixture_of_other_formulas": [{"formula": "Ba6S5Br", "space_group": "C2/m", "share_of_atoms": 0.9, "formation_energy_eV_per_atom": -2.381, "structure_is_from": "Alexandria"}, {"formula": "Ba2SBr", "space_group": "R-3m", "share_of_atoms": 0.1, "formation_energy_eV_per_atom": -2.198, "structure_is_from": "Alexandria"}], "energy_above_that_mixture_meV_per_atom": 11}, "structure": {"cell": {"a": 4.519, "b": 6.407, "c": 22.728}, "sites": [["Ba", "2a", 0, 0, 0], ["Ba", "4i", 0, 0, 0.1987], ["Ba", "4i", 0, 0, 0.3903], ["S", "4j", 0.5, 0, 0.0981], ["S", "4j", 0.5, 0, 0.2986], ["Br", "2d", 0.5, 0, 0.5]], "relaxed_in": "r²SCAN+rVV10", "before_relaxation": {"source": "a calculated one from the Alexandria database", "space_group": "Immm", "cell": {"a": 4.57, "b": 6.481, "c": 23.006}, "sites": [["Ba", "2a", 0, 0, 0], ["Ba", "4i", 0, 0, 0.1987], ["Ba", "4i", 0, 0, 0.3891], ["S", "4j", 0.5, 0, 0.0981], ["S", "4j", 0.5, 0, 0.2984], ["Br", "2d", 0.5, 0, 0.5]]}}, "notes_on_the_results": {"notes": ["Through their 4 S and 2 Br, Ba1 and Ba3 each share edges with 12 Ba, and corners with 6 Ba (Ba–S/Br–Ba 171 to 180°). Through its 6 S, Ba2 shares edges with 12 Ba, and corners with 6 Ba (Ba–S–Ba 178 to 179°).", "The relaxed crystal is itself among the listed phases, one from Alexandria.", "No moments survive from a start with parallel spins."], "on_the_method": {"known_error": "On compounds with a large volume per atom in our tests, it missed measured formation enthalpies by 0.06 eV per atom and volumes by 1.7% on average. Its competing phases and elements may have used any of our builds. Put on one zero, their energies agreed within 0.13 meV per atom in nine of ten, but about one magnetic run in fifty ended in another state."}}, "run_times": {"relaxation_and_ground_state": ["The learned potential PET-MAD, first guess at the structure, which DFT may not use (10 atoms): 18 s on 4 vCPUs (AMD EPYC).", "r²SCAN+rVV10 single point, 2 runs (10 atoms): 7 s (96 k-points, light settings) and 8 s (25 k-points, spin-polarised) on 4 vCPUs (AMD EPYC).", "r²SCAN+rVV10 single point, 2 runs (10 atoms): 4 s (96 k-points, spin-polarised, light settings) and 5 s (336 k-points) on 16 vCPUs (AMD EPYC).", "r²SCAN+rVV10 relaxation (10 atoms, 120 k-points, 5 steps): 14 s on 16 vCPUs (Intel Xeon).", "r²SCAN+rVV10 single point with band energies (10 atoms, 200 k-points, bands at 120 k-points): 11 s on 16 vCPUs (Intel Xeon).", "Together these used 11 vCPU-minutes."]}}